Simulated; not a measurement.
{"formula": "Ra2GaHP4O14", "space_group": "P-1", "property": "relaxed structure and formation energy", "method": {"name": "r²SCAN", "program": "dft", "known_error": "On oxides and halides in our tests, it missed measured formation enthalpies by 0.07 eV per atom and volumes by 1% on average."}, "notes": ["A learned potential took the relaxation's first steps, and DFT finished it. No distortion of lower symmetry was looked for, except any that an order of spins or orbitals brings, so the crystal may be unstable against one.", "The values with spin–orbit coupling rest on a further run, with no atom moved. All the others leave it out.", "The hull is built from a list of measured and predicted phases of these elements, in the same method. Most of those were relaxed by a learned potential and then loosely by DFT, which in a few left the potential's cell as it was.", "A label such as P1 counts that element's sites, in the structure's order.", "Our list of phases has no other structure of this formula, so none was compared.", "Nearly all the compounds of Ra from which the hull is built are copies of like elements' compounds, so a missing competing phase is likelier than usual.", "Radium has no stable isotope, so this crystal is radioactive.", "The gap in r²SCAN is typically 20 to 30% too narrow, by our tests."], "values": {"formation_energy_eV_per_atom": -2.577, "energy_above_hull_meV_per_atom": 0, "cohesive_energy_eV_per_atom": 5.37, "band_gap_eV": 5.85, "gap_is_direct": false, "least_direct_gap_eV": 6.0, "density_g_per_cm3": 4.98, "volume_Å3_per_atom": 13.19, "magnetic_order": "none", "formation_energy_with_spin_orbit_eV_per_atom": -2.576, "band_gap_with_spin_orbit_eV": 5.85, "least_direct_gap_with_spin_orbit_eV": 6.0, "dimensions_of_bonding": 3, "is_polar": false, "nearest_neighbours_Å": {"H–O": 1.2, "P–O": 1.5, "Ga–O": 1.96, "Ra–O": 2.76}, "neighbours": {"Ra": "9 O at 2.76 to 3.29 Å [3 more O at 3.62 to 3.70 Å]", "Ga": "6 O (4 at 1.96 and 2 at 1.98 Å) [GaO₆ octahedron]", "H": "2 O at 1.20 Å (180° apart)", "P1 and P2": "4 O at 1.50 to 1.61 Å", "O1": "1 H at 1.20 Å, 1 P at 1.53 Å and 1 Ra at 2.81 Å", "O2 and O3": "1 P at 1.52 to 1.53 Å, 1 Ga at 1.96 to 1.98 Å (P–O–Ga 127 to 132°) and 1 Ra at 3.15 to 3.29 Å", "O4": "1 P at 1.53 Å, 1 Ga at 1.96 Å (P–O–Ga 131°) and 1 Ra at 2.92 Å", "O5": "1 P at 1.51 Å and 3 Ra (1 at 2.76, 1 at 2.88 and 1 at 3.18 Å)", "O6": "1 P at 1.50 Å and 2 Ra at 2.84 and 2.87 Å", "O7": "2 P at 1.61 Å (135° apart)"}, "shortest_distances_of_other_pairs_Å": {"Ra–P": 3.47}, "lowest_mixture_of_other_formulas": [{"formula": "RaP2O6", "space_group": "P2_12_12_1", "share_of_atoms": 0.409, "formation_energy_eV_per_atom": -2.716, "structure_is_by_analogy": true}, {"formula": "RaHPO4", "space_group": "Pnma", "share_of_atoms": 0.318, "formation_energy_eV_per_atom": -2.572, "structure_is_by_analogy": true}, {"formula": "GaPO4", "space_group": "P3_121", "share_of_atoms": 0.273, "formation_energy_eV_per_atom": -2.312, "structure_is_from": "the Materials Project"}], "energy_above_that_mixture_meV_per_atom": -17}, "structure": {"cell": {"a": 4.83, "b": 7.819, "c": 8.642, "alpha": 108.26, "beta": 96.9, "gamma": 106}, "sites": [["Ra", "2i", 0.1639, 0.4721, 0.7409], ["Ga", "1a", 0, 0, 0], ["H", "1b", 0, 0, 0.5], ["P", "2i", 0.3699, 0.1651, 0.3726], ["P", "2i", 0.4491, 0.8217, 0.1368], ["O", "2i", 0.1478, 0.1416, 0.4833], ["O", "2i", 0.2271, 0.1293, 0.8719], ["O", "2i", 0.2503, 0.1973, 0.2151], ["O", "2i", 0.2552, 0.8434, 0.9958], ["O", "2i", 0.3376, 0.622, 0.1383], ["O", "2i", 0.3446, 0.6771, 0.5309], ["O", "2i", 0.4208, 0.9611, 0.3112]], "relaxed_in": "r²SCAN", "before_relaxation": {"source": "a guess, made by putting other elements into another crystal's structure, with its cell estimated from like compounds, by learned potentials and a fit to DFT's volumes", "space_group": "P-1", "cell": {"a": 4.857, "b": 7.723, "c": 8.7, "alpha": 108.16, "beta": 97.16, "gamma": 105.73}, "sites": [["Ra", "2i", 0.155, 0.4769, 0.7404], ["Ga", "1a", 0, 0, 0], ["H", "1b", 0, 0, 0.5], ["P", "2i", 0.3652, 0.1669, 0.3733], ["P", "2i", 0.4504, 0.8203, 0.1392], ["O", "2i", 0.1404, 0.1425, 0.4807], ["O", "2i", 0.2296, 0.1275, 0.8726], ["O", "2i", 0.2483, 0.2003, 0.2161], ["O", "2i", 0.2508, 0.8405, 0.9996], ["O", "2i", 0.346, 0.6185, 0.1418], ["O", "2i", 0.3519, 0.674, 0.5285], ["O", "2i", 0.4198, 0.9609, 0.3127]]}}, "notes_on_the_results": {"notes": ["Through its 9 O, Ra shares edges with 3 Ra and 3 P, and corners with 2 Ra, 3 Ga and 3 P. Through its 6 O, Ga shares corners with 6 Ra and 6 P. Through its 4 O, P1 shares an edge with 1 Ra, and corners with 2 Ra, 1 Ga and 1 P (P–O–P 135°). Through its 4 O, P2 shares edges with 2 Ra, and corners with 1 Ra, 2 Ga and 1 P (P–O–P 135°).", "The formation energy is relative to bcc Ra, α-Ga, H₂ molecules, black P (measured enthalpies usually start from red P or else from white P, which lies higher) and O₂ molecules.", "The relaxed crystal is itself among the listed phases, one built by analogy with a form of Ba₂GaHP₄O₁₄.", "No moments survive from a start with parallel spins.", "The band gap is indirect, from a point near k = (0.08, 0.31, 0.25) to Γ. The least direct gap lies at Γ. Here k is in the reciprocal axes of the conventional cell."]}, "run_times": {"relaxation_and_ground_state": ["The learned potential PET-MAD, first guess at the structure, which DFT may not use (22 atoms): 13 s on 4 vCPUs (AMD EPYC).", "r²SCAN single point, 2 runs (22 atoms): 13 s (40 k-points, spin-polarised) and 24 s (144 k-points) on 16 vCPUs.", "r²SCAN single point (22 atoms, 24 k-points): 32 s on 4 vCPUs (Intel Xeon).", "r²SCAN relaxation (22 atoms, 40 k-points, 8 steps): 67 s on 16 vCPUs (Intel Xeon).", "r²SCAN single point with band energies, 3 runs (22 atoms, 40 k-points): from 7 s (bands at 30 k-points) to 14 s (bands at 15 k-points) on 16 vCPUs, summing to 34 s.", "r²SCAN+SOC single point with band energies (22 atoms, 24 k-points, bands at 13 k-points): 90 s on 16 vCPUs (Intel Xeon).", "Together these used 64 vCPU-minutes."]}}